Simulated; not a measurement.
{"material": "amorphous Al₄₀Zr₃₆Ta₂₄ oxide", "family": "optical oxide films and glasses", "design": {"base": "Al", "second": "Zr", "second_percent": 36, "third": "Ta", "third_percent": 24, "fourth": null, "fourth_percent": 0}, "nominal_atomic_percent": {"Al": 13.7, "O": 65.75, "Ta": 8.22, "Zr": 12.33}, "method": "One cell of this glass, which learned potentials quenched from the melt and DFT then relaxed. One cell's values scatter about the glass's. Springs kept the hot anions from pairing. So fast a quench leaves more disorder than a real glass has, and the composition may really crystallise or unmix. VASP then calculated the cells in r²SCAN+rVV10 at one k-point, without spin. A cell counts as relaxed if no force is over 0.15 eV/Å. A learned potential proposes how the ions follow a strain or a field, and directions in which it slides are pinned. That can leave one cell's modulus a fifth too high. The moduli are Voigt's averages, an upper bound. Neighbours are counted within 1.32 times the cation's usual distance to its three nearest anions, and their means are over the cations. The mean bond length averages each kind of bond's median. The formation energy is from the elements' crystals and molecules, whose runs had their own cutoff and k-meshes, with no correction. The electrons' responses are plain r²SCAN's. The spectrum is of independent electrons on a finer mesh, with the empty bands raised by HSE06's shift. Tauc's line is fitted where α is 30,000 to 200,000 per cm, and no gap is given where it ends well below the cells' lowest transitions. The index is at 633 nm, from ε∞ in a finite field, with that spectrum's dispersion.", "check_against_measurements": {"summary": "Against measurements on dense films and bulk glasses of oxides and oxynitrides, this method's mean error, and its root-mean-square error in a change, were: density 1% low and 5% (45 cases); Young's modulus 18% low and 21% (29 cases); index 1% high and 3% (34 cases); dielectric constant κ 3% low and 37% (76 cases); Tauc gap 13% low and 23% (31 cases, and 1 with no value). Over amorphous materials of all sorts, they were 1% high and 2% for 50 bond lengths, and 1% high and 13% for 53 coordination numbers. No formation energy or thermal conductivity was compared.", "properties": {"density": {"bar": "met", "least_change_taken_as_resolved": "12%"}, "Young's modulus": {"bar": "missed, with an error in a change of 21% (23% among films), against a bar of 11% and 64% for predicting no change", "least_change_taken_as_resolved": "26%"}, "refractive index": {"bar": "missed, with an error in a change of 4.1% among films, against a bar of 3.5% and 19% for predicting no change", "least_change_taken_as_resolved": "7%"}, "dielectric constant κ": {"bar": "missed, with an error in a change of 37% (45% among films), against a bar of 15% and 90% for predicting no change", "least_change_taken_as_resolved": "57%"}, "Tauc gap": {"bar": "missed, with an error in a change of 23%, against a bar of 9% and 39% for predicting no change", "least_change_taken_as_resolved": "26%"}, "mean bond length": {"bar": "missed, with an error in a change of 2.7% among films, against a bar of 2% and 22% for predicting no change", "least_change_taken_as_resolved": "4%"}, "mean coordination number": {"bar": "missed, with an error in a change of 13% (15% among films), against a bar of 10% and 69% for predicting no change", "least_change_taken_as_resolved": "17%"}}}, "known_limit": "In the comparison with measurements, five of nine films with much La or Zr had a calculated κ of 1.6 to 1.8 times the measured one, though two of LaLuO₃ had a third too little. So a rise in κ that comes from adding either may not be real.", "atoms_in_the_cell": {"Al": 14, "O": 67, "Ta": 8, "Zr": 13}, "density_g_per_cm3": 5.599, "youngs_modulus_gpa": 150.307, "mean_coordination": 5.771, "mean_bond_length_angstrom": 2.013, "formation_energy_ev_per_atom": -3.32, "bulk_modulus_gpa": 130.751, "shear_modulus_gpa": 57.439, "failures": [], "structure_from_the_learned_potential": {"cubic_cell_side_angstrom": 10.644, "positions_angstrom": {"Al": [[1.84, 5.991, 1.925], [3.233, 10.184, 5.271], [3.976, 8.323, 9.249], [3.787, 4.41, 5.261], [5.006, 6.103, 1.016], [7.199, 8.856, 8.28], [5.337, 10.366, 10.213], [1.618, 4.158, 7.338], [9.569, 0.221, 3.959], [6.207, 4.458, 3.542], [7.353, 1.804, 3.018], [7.357, 1.39, 9.008], [4.604, 5.332, 8.52], [2.341, 1.175, 7.73]], "O": [[7.964, 0.124, 3.143], [2.94, 9.261, 3.718], [2.189, 7.843, 8.662], [3.655, 10.067, 9.78], [1.819, 5.541, 0.163], [8.039, 2.209, 1.367], [2.928, 1.911, 9.22], [4.654, 3.711, 3.927], [8.523, 8.581, 1.128], [1.901, 9.107, 0.566], [5.798, 2.007, 2.313], [3.572, 6.336, 2.148], [10.128, 6.634, 0.659], [1.391, 7.672, 2.386], [1.582, 0.395, 4.879], [4.269, 7.566, 0.164], [2.347, 2.649, 3.398], [4.297, 8.647, 5.889], [7.769, 3.55, 3.746], [7.343, 8.442, 4.37], [4.28, 7.002, 8.03], [4.399, 0.797, 4.415], [9.304, 1.757, 9.061], [4.84, 4.906, 10.232], [6.827, 1.798, 4.965], [9.987, 3.683, 0.438], [6.463, 1.234, 7.463], [6.027, 4.997, 7.627], [1.373, 2.236, 0.612], [10.132, 3.812, 5.119], [7.349, 3.158, 9.375], [9.32, 5.71, 8.948], [5.601, 9.179, 8.88], [6.454, 5.786, 4.644], [9.438, 1.374, 5.523], [1.824, 6.997, 4.988], [10.349, 8.374, 9.569], [10.472, 0.044, 0.22], [7.442, 7.299, 9.154], [3.071, 4.468, 8.346], [7.817, 4.924, 0.192], [8.824, 8.976, 7.372], [3.956, 2.996, 1.036], [1.208, 6.032, 7.246], [7.864, 10.298, 9.218], [3.237, 0.434, 1.72], [3.691, 0.518, 6.781], [2.03, 4.307, 5.512], [10.55, 9.845, 2.8], [4.473, 3.2, 6.419], [1.179, 0.124, 8.533], [6.873, 7.693, 6.653], [5.955, 1.334, 10.174], [1.928, 9.054, 6.274], [5.514, 9.736, 1.236], [10.246, 1.754, 3.212], [4.102, 6.132, 5.638], [1.438, 2.393, 6.878], [0.855, 5.065, 3.004], [10.005, 7.412, 4.17], [8.408, 3.831, 7.146], [6.649, 7.054, 1.25], [9.888, 9.617, 5.214], [5.91, 4.757, 1.88], [9.139, 6.31, 6.13], [5.213, 8.066, 3.297], [0.559, 4.053, 8.812]], "Ta": [[5.56, 7.423, 5.05], [2.712, 7.398, 6.739], [5.25, 1.588, 6.105], [9.274, 3.737, 9.427], [3.893, 1.895, 2.695], [8.762, 8.12, 5.576], [8.24, 6.721, 0.157], [8.475, 2.942, 5.521]], "Zr": [[2.046, 0.401, 10.54], [1.021, 2.292, 4.808], [10.625, 8.667, 1.135], [6.221, 3.244, 0.508], [0.714, 6.491, 9.307], [2.634, 3.617, 10.273], [3.444, 8.555, 1.879], [10.045, 1.843, 1.234], [7.694, 5.869, 7.554], [1.027, 8.826, 4.26], [6.932, 8.949, 2.319], [0.334, 5.659, 4.754], [9.916, 10.196, 8.813]]}}, "structure_relaxed_by_dft": {"cubic_cell_side_angstrom": 10.659, "positions_angstrom": {"Al": [[1.835, 5.99, 1.933], [3.236, 10.205, 5.278], [3.984, 8.329, 9.264], [3.791, 4.419, 5.265], [5.012, 6.107, 1.018], [7.21, 8.865, 8.287], [5.345, 10.377, 10.22], [1.625, 4.164, 7.354], [9.588, 0.229, 3.971], [6.222, 4.467, 3.549], [7.361, 1.803, 3.026], [7.365, 1.394, 9.01], [4.608, 5.343, 8.539], [2.349, 1.173, 7.751]], "O": [[7.981, 0.128, 3.159], [2.943, 9.275, 3.726], [2.195, 7.852, 8.67], [3.659, 10.071, 9.796], [1.806, 5.548, 0.169], [8.055, 2.208, 1.371], [2.937, 1.91, 9.243], [4.668, 3.715, 3.935], [8.536, 8.599, 1.131], [1.901, 9.122, 0.579], [5.811, 2.019, 2.31], [3.569, 6.331, 2.146], [10.137, 6.648, 0.668], [1.397, 7.673, 2.391], [1.575, 0.398, 4.883], [4.276, 7.578, 0.172], [2.354, 2.655, 3.412], [4.306, 8.663, 5.883], [7.785, 3.555, 3.744], [7.344, 8.458, 4.379], [4.285, 7.009, 8.037], [4.4, 0.798, 4.418], [9.317, 1.746, 9.039], [4.851, 4.924, 10.249], [6.824, 1.811, 4.949], [9.992, 3.673, 0.439], [6.488, 1.248, 7.456], [6.036, 5.013, 7.653], [1.372, 2.232, 0.621], [10.144, 3.817, 5.135], [7.37, 3.157, 9.393], [9.345, 5.71, 8.954], [5.61, 9.182, 8.894], [6.464, 5.788, 4.663], [9.446, 1.368, 5.539], [1.811, 7.012, 5.007], [10.37, 8.38, 9.586], [10.485, 0.039, 0.22], [7.475, 7.313, 9.157], [3.076, 4.477, 8.368], [7.827, 4.931, 0.178], [8.845, 8.979, 7.381], [3.951, 3.017, 1.047], [1.209, 6.03, 7.269], [7.871, 10.313, 9.222], [3.246, 0.436, 1.722], [3.693, 0.527, 6.789], [2.033, 4.321, 5.527], [10.573, 9.872, 2.805], [4.476, 3.214, 6.43], [1.181, 0.123, 8.549], [6.886, 7.705, 6.662], [5.962, 1.336, 10.181], [1.949, 9.08, 6.284], [5.535, 9.76, 1.229], [10.263, 1.766, 3.228], [4.099, 6.145, 5.641], [1.467, 2.398, 6.887], [0.853, 5.067, 3.017], [10.012, 7.43, 4.16], [8.418, 3.836, 7.156], [6.653, 7.073, 1.242], [9.904, 9.633, 5.215], [5.926, 4.77, 1.887], [9.143, 6.314, 6.126], [5.222, 8.068, 3.292], [0.565, 4.03, 8.824]], "Ta": [[5.568, 7.436, 5.054], [2.712, 7.409, 6.745], [5.252, 1.599, 6.107], [9.289, 3.731, 9.433], [3.902, 1.91, 2.689], [8.775, 8.136, 5.582], [8.25, 6.735, 0.163], [8.482, 2.94, 5.524]], "Zr": [[2.052, 0.393, 10.564], [1.029, 2.309, 4.821], [10.636, 8.678, 1.149], [6.242, 3.251, 0.512], [0.709, 6.515, 9.324], [2.624, 3.62, 10.286], [3.442, 8.555, 1.893], [10.063, 1.839, 1.247], [7.711, 5.873, 7.565], [1.029, 8.845, 4.269], [6.941, 8.966, 2.316], [0.315, 5.673, 4.764], [9.927, 10.22, 8.826]]}}, "run_times": ["melt and quench on the learned potential PET-MAD-S 1.6 (with VASP's single points, to correct its pressure), 6 runs (99 to 102 atoms): 3,415 to 5,564 s each on 4 vCPUs (AMD EPYC, Intel Xeon).", "r²SCAN+rVV10 relaxation in VASP, 6 runs (99 to 102 atoms): 240 to 689 s each on 16 vCPUs (AMD EPYC).", "r²SCAN response to a field in VASP, 4 runs (99 to 102 atoms): 939 to 1,611 s each on 16 vCPUs (AMD EPYC, Intel Xeon).", "r²SCAN+rVV10 force constants in VASP, 4 runs (99 to 102 atoms): 398 to 575 s each on 16 vCPUs (AMD EPYC, Intel Xeon).", "r²SCAN+rVV10 elastic constants in VASP, 6 runs (99 to 102 atoms): 619 to 1,048 s each on 16 vCPUs (AMD EPYC, Intel Xeon).", "HSE06 levels in VASP, 4 runs (99 to 102 atoms): 143 to 210 s each on 16 vCPUs (AMD EPYC, Intel Xeon).", "r²SCAN optical spectrum in VASP, 4 runs (99 to 102 atoms): 437 to 616 s each on 16 vCPUs (AMD EPYC, Intel Xeon).", "r²SCAN response to a field in VASP (again, by damped steps, as the Born charges had missed their sum rule) (100 atoms): 1,950 s on 16 vCPUs (AMD EPYC)."]}